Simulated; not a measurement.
{"formula": "Hg3Bi4Sb2", "space_group": "P-1", "property": "Mössbauer parameters", "of": {"nucleus": "121Sb"}, "method": {"name": "r²SCAN+rVV10", "program": "dft", "known_error": "In our tests its isomer shifts missed 16 measured ones by 0.5 mm/s on average, and its quadrupole couplings missed 83 measured ones of various elements, three of them Sb's, by 10% in the median."}, "notes": ["The parameters are for atoms at rest. Velocities are for the γ ray of 37.13 keV. The coupling is eQVzz, for the ground level's tabulated quadrupole moment Q of −543 mb (Stone, IAEA, INDC(NDS)-0833, 2021). A site's number counts its element's sites in the structure's order.", "The isomer shift is against InSb, from the density at the nucleus by a straight line that is fitted to the measured shifts of 16 sites. In our tests that line put InSb itself at +0.47 mm/s, and not at zero. How well it ranks similar crystals hasn't been tested.", "Spin–orbit coupling is left out, which can move the gradients at and beside Hg, Bi and Sb. In our tests it moved some heavy elements' by next to nothing, and Bi's in Bi₂Se₃ by over half.", "Where the asymmetry is near 1, the signs and Vzz's axis say little."], "caution": "Some of these results are doubtful; see the notes after them.", "structure": {"cell": {"a": 6.538, "b": 9.267, "c": 9.377, "alpha": 88.94, "beta": 80.73, "gamma": 79.89}, "sites": [["Hg", "2i", 0.0034, 0.3333, 0.171], ["Hg", "2i", 0.2468, 0.0145, 0.4959], ["Hg", "2i", 0.4964, 0.6723, 0.8326], ["Bi", "2i", -0.0216, 0.3429, 0.8296], ["Bi", "2i", -0.0149, 0.0101, 0.1653], ["Bi", "2i", 0.4287, 0.6741, 0.5026], ["Bi", "2i", 0.4451, 0.3315, 0.833], ["Sb", "2i", -0.0212, 0.6609, 0.4968], ["Sb", "2i", 0.4445, 0.9992, 0.1564]], "relaxed_in": "r²SCAN+rVV10", "starting_structure": "a calculated one from the Alexandria database"}, "values": {"sites": {"Sb1": {"isomer_shift_mm_per_s": -2.36, "quadrupole_coupling_mm_per_s": 2.87, "Vzz_1e21_V_per_m2": -6.55, "asymmetry": 0.44, "Vzz_axis": "at 85° to its shortest bond (to Sb)"}, "Sb2": {"isomer_shift_mm_per_s": -2.3, "quadrupole_coupling_mm_per_s": 2.51, "Vzz_1e21_V_per_m2": 5.71, "asymmetry": 0.98}}, "mean_isomer_shift_mm_per_s": -2.33}, "ground_state": {"method": "r²SCAN+rVV10", "program": "dft", "energy_above_hull_meV_per_atom": 56, "magnetic_order": "none"}, "notes_on_the_results": {"notes": ["At Sb2 the asymmetry is so near 1 that the quadrupole coupling and Vzz have no sign.", "By Löwdin's projections, Sb1's valence shell holds 1.82 s and 3.40 p electrons, of which the p orbital along the axis of Vzz holds 1.20 electrons, and the two across it 1.10 each on average; Sb2's valence shell holds 1.81 s and 3.39 p electrons, of which the p orbital along the axis of Vzz holds 1.21 electrons, and the two across it 1.09 each on average. These counts move charge from anions to cations, so they compare only between sites with like neighbours, and to about 0.03 electron. In our tests an imbalance of under 0.2 electron followed the gradient poorly. In a few test crystals an s electron was worth about −19 mm/s of shift, and a p electron +1.", "The remaining notes are on the crystal's structure and ground state.", "Spin–orbit coupling takes the ground state's density of states at the Fermi level from 0.29 to 0.36 per eV per atom."]}, "run_times": {"this_property": ["r²SCAN+rVV10 single point with electric field gradients, 2 runs (18 atoms): 24 s (192 k-points) and 92 s (360 k-points) on 16 vCPUs.", "r²SCAN+rVV10 single point (18 atoms, 180 k-points): 92 s on 16 vCPUs (Intel Xeon).", "Together these used 55 vCPU-minutes."]}}